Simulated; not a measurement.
{"formula": "La3Ru3Ga", "space_group": "Cmcm", "property": "relaxed structure and formation energy", "method": {"name": "r²SCAN", "program": "dft", "known_error": "On alloys and other crystals with few anions or none in our tests, it missed measured formation enthalpies by 0.05 eV per atom and volumes by 1.5% on average. Its competing phases and elements may have used any of our builds. Put on one zero, their energies agreed within 0.13 meV per atom in nine of ten, but about one magnetic run in fifty ended in another state."}, "notes": ["The hull is built from a list of measured and predicted phases of these elements, in the same method. Most of those were relaxed by a learned potential and then loosely by DFT, which in a few left the potential's cell as it was.", "In our tests the cohesive energies of 22 transition metals missed by 0.4 eV per atom on average, and a compound carries its elements' errors in proportion.", "The states at the Fermi level are averaged over about 0.1 eV.", "A label such as La1 counts that element's sites, in the structure's order.", "The formation energy is relative to double hcp La, hcp Ru and α-Ga.", "Our list of phases has no other structure of this formula, so none was compared."], "values": {"formation_energy_eV_per_atom": -0.341, "energy_above_hull_meV_per_atom": 70, "cohesive_energy_eV_per_atom": 5.13, "band_gap_eV": 0.0, "states_at_fermi_level_per_eV_per_atom": 0.6, "unenhanced_sommerfeld_coefficient_mJ_per_K2_per_mol_of_atoms": 1.42, "density_g_per_cm3": 8.37, "volume_Å3_per_atom": 22.39, "magnetic_order": "none", "dimensions_of_bonding": 3, "is_polar": false, "nearest_neighbours_Å": {"Ru–Ga": 2.57, "Ru–Ru": 2.75, "La–Ru": 2.83}, "neighbours": {"La1": "7 Ru (2 at 3.10, 4 at 3.12 and 1 at 3.31 Å), 2 Ga at 3.37 Å and 6 La (2 at 3.64 and 4 at 3.81 Å)", "La2": "6 Ru at 2.83 to 3.25 Å, 3 Ga (2 at 3.36 and 1 at 3.68 Å) and 6 La at 3.64 to 3.87 Å", "Ru1": "2 Ru at 2.75 Å and 7 La (4 at 2.94, 2 at 3.10 and 1 at 3.31 Å)", "Ru2": "2 Ga at 2.57 Å, 2 Ru at 2.75 and 3.02 Å and 6 La at 2.83 to 3.25 Å", "Ga": "4 Ru at 2.57 Å and 6 La (4 at 3.36 and 2 at 3.37 Å)"}, "lowest_mixture_of_other_formulas": [{"formula": "La5Ru3Ga2", "space_group": "I2_13", "share_of_atoms": 0.714, "formation_energy_eV_per_atom": -0.526, "structure_is_by_analogy": true}, {"formula": "LaRu", "space_group": "P6_3/mmc", "share_of_atoms": 0.143, "formation_energy_eV_per_atom": -0.244, "structure_is_from": "OQMD"}, {"formula": "Ru", "share_of_atoms": 0.143}], "energy_above_that_mixture_meV_per_atom": 70}, "structure": {"cell": {"a": 4.149, "b": 11.241, "c": 13.442}, "sites": [["La", "4c", 0, 0.0271, 0.25], ["La", "8f", 0, 0.3016, 0.106], ["Ru", "4c", 0, 0.7323, 0.25], ["Ru", "8f", 0, 0.4107, 0.5841], ["Ga", "4a", 0, 0, 0]], "relaxed_in": "r²SCAN", "before_relaxation": {"source": "a calculated one from the Alexandria database", "space_group": "Cmcm", "cell": {"a": 4.193, "b": 11.114, "c": 13.633}, "sites": [["La", "4c", 0, 0.023, 0.25], ["La", "8f", 0, 0.3009, 0.1054], ["Ru", "4c", 0, 0.7303, 0.25], ["Ru", "8f", 0, 0.4122, 0.587], ["Ga", "4a", 0, 0, 0]]}}, "notes_on_the_results": {"notes": ["DFT reaches this structure both by itself and after a learned potential has taken the relaxation's first steps. No distortion of lower symmetry was looked for, except any that an order of spins or orbitals brings, so the crystal may be unstable against one.", "No lower state came from starting with parallel or opposed spins."]}, "run_times": {"relaxation_and_ground_state": ["The learned potential PET-MAD, first guess at the structure, which DFT may not use (14 atoms): 21 s on 4 vCPUs (Intel Xeon).", "r²SCAN single point, 3 runs (14 atoms): from 39 s (40 k-points, spin-polarised) to 41 s (180 k-points, light settings) on 4 vCPUs (Intel Xeon), summing to 2.0 min.", "r²SCAN single point, 10 runs: from 9 s (14 atoms, 180 k-points, spin-polarised, light settings) to 65 s (28 atoms, 90 k-points, spin-polarised, light settings) on 16 vCPUs, summing to 4.4 min.", "r²SCAN relaxation, 3 runs (14 atoms): from 6 s (48 k-points, 4 steps) to 23 s (180 k-points, 9 steps) on 16 vCPUs (AMD EPYC), summing to 36 s.", "r²SCAN single point with band energies (14 atoms, 180 k-points, bands at 150 k-points): 17 s on 16 vCPUs (AMD EPYC).", "Together these used 94 vCPU-minutes."]}}